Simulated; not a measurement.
{"formula": "CaVSi2O6", "space_group": "C2/c", "property": "band gap and magnetic moments under pressure", "method": {"name": "r²SCAN+U (U = 1 eV on V), from cells of slightly less and more volume with the shape and atoms relaxed, at 0 K", "program": "dft", "known_error": "In our tests of r²SCAN on nine mostly stiff crystals without moments, the gap's dE/d ln V was on average 1.0 eV from the measured one and its dE/dP 7 meV per GPa, though a soft crystal's error per GPa can be many times that, and those tests say nothing of a magnet's slopes."}, "notes": ["The remaining notes are on the crystal's structure and ground state.", "In our tests on oxides, the gap in r²SCAN with a U missed measured ones by 0.5 eV on average, and was about as often too wide as too narrow.", "r²SCAN+U can choose the wrong magnetic order, or give one to a crystal that really has none."], "values": {"gap_slope_with_pressure_meV_per_GPa": 11.0, "gap_slope_with_log_volume_eV": -1.23, "least_direct_gap_slope_with_log_volume_eV": -1.26, "log_moment_slope_with_log_volume": 0.18, "hydrostatic_bulk_modulus_GPa": 111}, "structure": {"cell": {"a": 9.926, "b": 9.01, "c": 5.236, "beta": 104.89}, "sites": [["Ca", "4e", 0, 0.2005, 0.25], ["V", "4e", 0, 0.5881, 0.25], ["Si", "8f", 0.2109, 0.0933, 0.7666], ["O", "8f", 0.1218, 0.4082, 0.1519], ["O", "8f", 0.1364, 0.2472, 0.6746], ["O", "8f", 0.1496, 0.02, 0.0068]], "relaxed_in": "r²SCAN+U (U = 1 eV on V)", "starting_structure": "a calculated one from the Materials Project"}, "ground_state": {"method": "r²SCAN+U", "program": "dft", "energy_above_hull_meV_per_atom": 0, "band_gap_eV": 2.5, "magnetic_order": "antiferromagnetic"}, "notes_on_the_results": {"notes": ["With 2% less and more volume (steps of 0.02 in ln V), and the shape and atoms relaxed, in the same magnetic order, the pressure changes by +2.38 and −2.07 GPa, which is a bulk modulus of 111 GPa. Each 1% of volume changes a by 0.29%, b by 0.41% and c by 0.41%, and the angles too.", "The r²SCAN+U gap changes by +27 meV when squeezed and by −22 meV when stretched, so dE/d ln V is −1.23 eV and dE/dP is 11.0 meV per GPa.", "The least direct gap changes by +28 meV when squeezed and by −23 meV when stretched, so its dE/d ln V is −1.26 eV and its dE/dP is 11.3 meV per GPa.", "The integral of the spin density's size, which is 0.30 μB per atom, changes by −0.36% when squeezed and by +0.34% when stretched, so d ln m/d ln V is 0.18."]}, "run_times": {"this_property": ["r²SCAN+U relaxation in a fixed cell, 7 runs (20 atoms, 180 k-points, spin-polarised): from 43 s (3 steps) to 94 s (6 steps) on 16 vCPUs (AMD EPYC), summing to 8.5 min.", "r²SCAN+U single point with band energies, 3 runs (20 atoms, 180 k-points, bands at 59 k-points, spin-polarised): 33 to 40 s each on 16 vCPUs (AMD EPYC), summing to 1.8 min.", "Together these used 2.7 vCPU-hours."]}}